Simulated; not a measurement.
{"title": "On amorphous SiO₂ with 4.1 F per nm², AlCl(CH₃)₂ hands one Cl to one Si atom, and leaves with one of the surface's halogen atoms", "sort": "barrier of a ligand exchange", "process": "A model of a step in thermal atomic layer etching. Materials and reagents are varied systematically, so this pair needn't be a known or workable etch.", "equation": "F* + AlCl(CH₃)₂ → Cl* + AlF(CH₃)₂", "notation": "A star marks what is bound to the surface. Each gas is the one written molecule, though some would condense or form dimers, as those of Al and Ga do strongly.", "surface": "amorphous SiO₂ with 4.1 F per nm². The reacting atom is one of the top Si atoms, chosen for its bonds to F. It starts with 3 O and 1 F as neighbours, of which 1 F is terminal. Only paths that hand the ligand to that atom were searched.", "series": [{"series": "On fluorides and fluorinated surfaces, AlCl(CH₃)₂ hands one Cl to a metal atom, and leaves with one of the surface's halogen atoms", "what_changes": "the surface", "here": "amorphous SiO₂ with 4.1 F per nm²"}, {"series": "On amorphous SiO₂ with 4.1 F per nm², a reagent hands one Cl to one Si atom, and leaves with one of the surface's halogen atoms", "what_changes": "the reagent", "here": "AlCl(CH₃)₂"}, {"series": "On amorphous SiO₂ with 4.1 F per nm², a compound of Al hands one Cl to one Si atom, and leaves with one of the surface's halogen atoms", "what_changes": "the ligands that stay", "here": "AlCl(CH₃)₂"}, {"series": "On amorphous SiO₂ with 4.1 F per nm², Al(CH₃)₂L hands one L to one Si atom, and leaves with one of the surface's halogen atoms", "what_changes": "the ligand L", "here": "Cl"}], "method": {"slab": "The slab was cut from a glass that the learned potential PET-MAD-S 1.6 quenched from the melt, and that r²SCAN+rVV10 relaxed to zero stress. Its lower part is held, and the cut bonds there are capped with H or OH. That potential chose which silanols to condense, and annealed the top, and r²SCAN+rVV10 then chose among several forms. F took the place of every silanol's OH, and one Si bears two. A search with that potential then led to a lower form of its top, which DFT confirmed and relaxed. For this record DFT relaxed all but the 43 held atoms of the slab's 95 (Si₂₉H₆O₅₄F₆), in a periodic cell of 12.05 by 12.04 Å at 91° (1.45 nm²) that is 27.5 Å high.", "dft": "Plane-wave PAW DFT, with a cutoff of 570 eV (around which the plane waves fade out), the Γ point alone, Gaussian smearing of 0.02 eV and a dipole correction. Each gas is one molecule in a box, at the same cutoff. Structures were converged on r²SCAN+rVV10's own forces, to 0.03 eV/Å unless a doubt says otherwise, by our optimiser, in which a learned potential only chooses the next point. Each energy is then a single point with a search for lower electronic states, magnetic ones included. The values in HSE06-D3(BJ), rev-vdW-DF2, RPBE and ωB97M-V are such single points on r²SCAN+rVV10's structures, and not those methods' own minima or saddles. RPBE has no dispersion term, so can put a state that dispersion binds, as it does a large adsorbed molecule, far too high.", "search": "Paths were searched with the potential PET-MAD (PET-MAD-S 1.6, learned from r²SCAN without spin), with D3(BJ) added. From 1 choice of reacting atoms it relaxed 224 poses with the bonds half made, tried to climb from 42 of them to saddles, and drove the bonds from 20 other starts, and found 27 paths, repeats included. 3 of the lowest paths were then tried in DFT. The record gives one that runs downhill from the gas if there is one, and otherwise the lowest, preferring those without side reactions. Each saddle has a negative curvature in DFT, and was followed down on both sides. A lower path, or another reaction altogether, may exist. Any barrier between the gas and the path's start wasn't searched for in DFT. Where a path's products lie above its saddle, it was ranked mostly by their energy in the potential. The potential also searched for deeper bound states, from about 30 starts in which the ligand had already passed. By the potential, none was deep enough for its rise to the products to exceed the path's largest.", "clusters": "A value “on a cluster” is the slab's in ωB97M-V, plus the named method's less ωB97M-V's on C2H9AlClFO3Si, which is cut from each structure around the reacting atoms, with H on its 3 cut bonds. A gas is its own cluster. Those runs are the DFT code's, all-electron and scalar-relativistic, with the functionals in x2c-TZVPPall with added diffuse functions, and with no counterpoise correction. CCSD(T) is on restricted Hartree–Fock orbitals, with a frozen core and frozen natural orbitals, in x2c-TZVPPall, and MP2 adds the step to x2c-QZVPPall with diffuse functions, without extrapolating. Whatever the cluster leaves out, such as most of a molecule's binding by dispersion, stays the hybrid's. As a test of the cut, the change from r²SCAN+rVV10 to ωB97M-V in the barrier differs by 0.03 eV between cluster and slab, or 3% of that value.", "zero_point_terms": "They are harmonic, from the vibrations of 15 atoms at and around the reacting bonds, with all the others held.", "warnings": "The optimiser's points go through the program's interface for dynamics, which can warn of a trajectory's energy whenever the search jumps to an unrelated structure. A real change of electronic state at a given structure shows against its single point, and is then listed as a doubt."}, "known_errors": ["This sort missed our check against the temperatures at which chlorosilanes begin to exchange Cl for F on fluoride powders, which tests only an order. Over 14 cases, the path's highest point over the free reagent in r²SCAN+rVV10 put 16 of 22 like pairs (73%) in the measured order, where the mark was 75% and chance gives 50%. No other reagent or sort of surface was tested. Si(CH₃)₄, which doesn't react, lay above SiCl₄ on 5 of the 5 fluorides that have both values, where the mark was 5 of 6. No single step's measured barrier was found.", "A search with twice the effort and another seed led DFT to a highest saddle or a product over 0.1 eV lower in 8 of 28 repeated cases (by up to 1.19 eV), and to another sort of outcome in 3. On bare oxides alone, it found a lower one in 4 of 7. A finer k-mesh changed 14 cases' energies by 0.003 eV on average (0.4% of their mean size), and by at most 0.01.", "Molecules and crystals passed our check of the changes between like cases, against measured or tabulated enthalpies, which include the vibrations that these energies lack. r²SCAN+rVV10's mean errors, with their shares of the enthalpies' mean size, were 0.17 eV (5%) for 19 sublimations of halides, 0.10 eV (9%) for 13 gaseous dimers and adducts, 0.31 eV (33%) for 9 gas reactions that each exchange two to four F for Cl (half of it from InF₃ alone) and 0.33 eV (35%) for 4 reactions that form gaseous acetylacetonates. In the first two groups its values mostly lie above the enthalpies. On r²SCAN+rVV10's structures the four shares were 4, 8, 50 and 52% in HSE06-D3(BJ); 11, 10, 39 and 46% in rev-vdW-DF2; 43, 42, 41 and 53% in RPBE; 4, 5, 35 and 24% in ωB97M-V.", "Energies are electronic ones, extrapolated to no smearing, with no zero-point, thermal or entropy terms and no spin–orbit coupling. They hold for this slab and coverage, and the slab's size wasn't varied for this case."], "reacting_bonds": {"site_and_mechanism": "Al goes to a terminal F of the same Si atom", "bonds_to_form": ["Cl97–Si75", "Al96–F90"], "bonds_to_break": ["Al96–Cl97"], "bonds_free_to_break_or_stay": ["F90–Si75"]}, "outcome": "One saddle was found on the path. After that the atoms had to be dragged into the product's bonding, and fell out of it when they were let go, so the path's end is no minimum. The step's largest rise is from the adsorbed complex to the products apart.", "values": [{"quantity": "barrier", "definition": "The energy of the saddle less that of the adsorbed complex. The path itself starts 0.11 eV above the latter, and no barrier between those two was calculated.", "eV": {"r²SCAN+rVV10": 1.04, "CCSD(T) on a cluster": 1.18, "HSE06-D3(BJ)": 1.1, "rev-vdW-DF2": 0.96, "RPBE": 0.68, "ωB97M-V": 1.1}, "agreement": "The slab's 4 methods with dispersion span 0.14 eV, or 13% of r²SCAN+rVV10's value.", "zero_point_term_to_add_eV": {"r²SCAN+rVV10": -0.01}}, {"quantity": "saddle's energy from the gas", "definition": "The energy of the saddle less that of the reactants apart. It's negative where the saddle lies below the gas's level.", "eV": {"r²SCAN+rVV10": 0.24, "CCSD(T) on a cluster": 0.4, "HSE06-D3(BJ)": 0.27, "rev-vdW-DF2": 0.31, "RPBE": 0.81, "ωB97M-V": 0.28}, "agreement": "The slab's 4 methods with dispersion agree on the sign, and span 0.07 eV, or 29% of r²SCAN+rVV10's value. RPBE, without dispersion, has the same sign as r²SCAN+rVV10.", "zero_point_term_to_add_eV": {"r²SCAN+rVV10": 0.02}}, {"quantity": "largest rise", "definition": "Each method's own largest rise from one state to a later one, between the reactants and the products, among the states that it calculated. In r²SCAN+rVV10 it's from the adsorbed complex to the products apart.", "eV": {"r²SCAN+rVV10": 1.15, "CCSD(T) on a cluster": 1.18, "HSE06-D3(BJ)": 1.15, "rev-vdW-DF2": 0.96, "RPBE": 0.81, "ωB97M-V": 1.15}, "agreement": "The slab's 4 methods with dispersion span 0.19 eV, or 17% of r²SCAN+rVV10's value.", "zero_point_term_to_add_eV": {"r²SCAN+rVV10": -0.05}}, {"quantity": "adsorption energy", "definition": "The energy of the adsorbed complex less that of the reactants apart. It's negative where the gas binds. That state is a chemically bound adduct, with Al96–F90 formed. Only places near the reacting sites were searched.", "eV": {"r²SCAN+rVV10": -0.8, "CCSD(T) on a cluster": -0.78, "HSE06-D3(BJ)": -0.83, "rev-vdW-DF2": -0.65, "RPBE": 0.12, "ωB97M-V": -0.82}, "agreement": "The slab's 4 methods with dispersion agree on the sign, and span 0.18 eV, or 22% of r²SCAN+rVV10's value. RPBE, without dispersion, has the opposite sign to r²SCAN+rVV10.", "zero_point_term_to_add_eV": {"r²SCAN+rVV10": 0.03}}, {"quantity": "reaction energy", "definition": "The energy of the products apart less that of the reactants apart. It's negative where the step releases energy. The surface after was relaxed from this path's end, and may not be in its lowest form.", "eV": {"r²SCAN+rVV10": 0.36, "CCSD(T) on a cluster": 0.36, "HSE06-D3(BJ)": 0.32, "rev-vdW-DF2": 0.28, "RPBE": 0.31, "ωB97M-V": 0.33}, "agreement": "The slab's 4 methods with dispersion agree on the sign, and span 0.08 eV, or 22% of r²SCAN+rVV10's value. RPBE, without dispersion, has the same sign as r²SCAN+rVV10.", "zero_point_term_to_add_eV": {"r²SCAN+rVV10": -0.02}}], "rate_constants": {"about": "log₁₀ of rates in s⁻¹ over one saddle at one site, by harmonic transition-state theory. Each takes its method's energies, and r²SCAN+rVV10's quantum vibrations of the atoms that the zero-point terms cover, with those under 50 cm⁻¹ raised to that. The spread is that of the methods with dispersion. It isn't the whole error, since tunnelling, other paths, anharmonic motion and the other atoms' entropy are left out. None is given where a barrier is too low for the theory, or from a molecule that the method binds by under 3kT. They haven't been checked against measurements, and aren't rates of growth or etching.", "tables": [{"of": "From the gas over the saddle. It's for a free site and an ideal gas at 1 Torr, and holds while adsorbed molecules mostly desorb again. None is given where they would mostly fill the site. The products lie above this saddle, so the whole step can be far slower.", "rates": [{"celsius": 150, "log10_per_second": {"r²SCAN+rVV10": -3.6, "CCSD(T) on a cluster": -5.5, "HSE06-D3(BJ)": -3.9, "rev-vdW-DF2": -4.4, "RPBE": -10.3, "ωB97M-V": -4.0}, "spread_in_decades": 1.9}, {"celsius": 250, "log10_per_second": {"r²SCAN+rVV10": -2.9, "CCSD(T) on a cluster": -4.5, "HSE06-D3(BJ)": -3.2, "rev-vdW-DF2": -3.5, "RPBE": -8.4, "ωB97M-V": -3.3}, "spread_in_decades": 1.6}, {"celsius": 350, "log10_per_second": {"r²SCAN+rVV10": -2.4, "CCSD(T) on a cluster": -3.7, "HSE06-D3(BJ)": -2.6, "rev-vdW-DF2": -2.9, "RPBE": -7.0, "ωB97M-V": -2.7}, "spread_in_decades": 1.3}]}, {"of": "From the adsorbed complex over the saddle. The molecule can desorb instead, so this doesn't rank gases by how readily they react. The products lie above this saddle, so the whole step can be far slower.", "rates": [{"celsius": 150, "log10_per_second": {"r²SCAN+rVV10": -0.4, "CCSD(T) on a cluster": -2.0, "HSE06-D3(BJ)": -1.0, "rev-vdW-DF2": 0.6, "RPBE": null, "ωB97M-V": -1.1}, "spread_in_decades": 2.6}, {"celsius": 250, "log10_per_second": {"r²SCAN+rVV10": 2.0, "CCSD(T) on a cluster": 0.7, "HSE06-D3(BJ)": 1.4, "rev-vdW-DF2": 2.8, "RPBE": null, "ωB97M-V": 1.4}, "spread_in_decades": 2.1}, {"celsius": 350, "log10_per_second": {"r²SCAN+rVV10": 3.6, "CCSD(T) on a cluster": 2.5, "HSE06-D3(BJ)": 3.1, "rev-vdW-DF2": 4.2, "RPBE": null, "ωB97M-V": 3.1}, "spread_in_decades": 1.7}]}]}, "notes": ["Where two minima follow each other on the path, the saddle between them wasn't located. They can differ in conformation or in bonding.", "The bond Al96–F90 is already made at the path's start, so the reagent is chemically bound there, and any barrier to that bond's forming is unknown."], "states": {"about": "All of these are r²SCAN+rVV10's, unless a key names another method. An atom's number is its place in the cell, and a bonded neighbour is any atom within about 1.3 times the sum of the covalent radii, which at a saddle can be a mere contact. Energies count from the surface before the step, with any arriving gas far away. An imaginary wavenumber is from DFT's curvature along a direction that the optimiser's model gave, so its size is a lower limit. A slab's gap and edges are those of the whole thin slab at its k-points, surface states and underside included, so they aren't the material's own. Where a molecule has no bound empty level, its LUMO is a state of its box. The dipole is the whole cell's, and is positive where its positive end is on top.", "in_order": [{"state": "the surface before the step", "is": "a minimum", "lengths_Å": {"F90–Si75": 1.56}, "bonded_neighbours_Å": {"Si75": "F90 1.56, O89 1.61, O80 1.61, O73 1.61", "F90": "Si75 1.56"}, "bader_charges_e": {"Si75": 3.37, "F90": -0.85}, "gap_eV": {"r²SCAN+rVV10": 6.57, "HSE06-D3(BJ)": 7.71}, "band_edges_from_the_vacuum_eV": {"r²SCAN+rVV10": {"highest_filled": -9.01, "lowest_empty": -2.44}, "HSE06-D3(BJ)": {"highest_filled": -9.99, "lowest_empty": -2.28}}, "dipole_e_Å": -1.03}, {"state": "the arriving gas", "is": "a molecule of AlC₂H₆Cl", "lengths_Å": {"Al96–Cl97": 2.11}, "bonded_neighbours_Å": {"Al96": "C102 1.94, C98 1.94, Cl97 2.11", "Cl97": "Al96 2.11"}, "bader_charges_e": {"Al96": 2.36, "Cl97": -0.85}, "homo_lumo_gap_eV": {"r²SCAN+rVV10": 5.82, "HSE06-D3(BJ)": 6.49}}, {"state": "the adsorbed complex", "is": "a minimum off the path, the lowest that was found with the gas whole, which may lie at another site", "energy_eV": -0.8, "lengths_Å": {"Al96–Cl97": 2.17, "Al96–F90": 2.17, "Al96–Si75": 3.41}, "bonded_neighbours_Å": {"Si75": "O89 1.59, O73 1.60, O80 1.61, F90 1.61", "F90": "Si75 1.61, Al96 2.17", "Al96": "C102 1.93, C98 1.94, Cl97 2.17, F90 2.17", "Cl97": "Al96 2.17"}, "bader_charges_e": {"Si75": 3.37, "F90": -0.9, "Al96": 2.4, "Cl97": -0.84, "sum over the atoms from the gas": 0.05}, "gap_eV": {"r²SCAN+rVV10": 4.54, "HSE06-D3(BJ)": 5.33}, "dipole_e_Å": -0.81}, {"state": "the path's start", "is": "a minimum", "energy_eV": -0.69, "lengths_Å": {"Cl97–Si75": 4.07, "Al96–F90": 2.19, "Al96–Cl97": 2.14, "F90–Si75": 1.61}}, {"state": "the saddle", "is": "a saddle", "energy_eV": 0.24, "lengths_Å": {"Cl97–Si75": 2.4, "Al96–F90": 1.86, "Al96–Cl97": 2.27, "F90–Si75": 1.76}, "angles_deg": {"Al96–Cl97–Si75": 85, "F90–Si75–Cl97": 76, "Cl97–Al96–F90": 78, "Si75–F90–Al96": 121}, "imaginary_wavenumber_per_cm": 63, "bonded_neighbours_Å": {"Si75": "O80 1.62, O73 1.64, O89 1.64, F90 1.76, Cl97 2.40", "F90": "Si75 1.76, Al96 1.86", "Al96": "F90 1.86, C102 1.93, C98 1.93, Cl97 2.27", "Cl97": "Al96 2.27, Si75 2.40"}, "bader_charges_e": {"Si75": 3.32, "F90": -0.91, "Al96": 2.42, "Cl97": -0.79}, "gap_eV": {"r²SCAN+rVV10": 4.92, "HSE06-D3(BJ)": 5.75}, "dipole_e_Å": -0.63}, {"state": "intermediate 1", "is": "a minimum", "energy_eV": -0.11, "lengths_Å": {"Cl97–Si75": 2.05, "Al96–F90": 1.68, "Al96–Cl97": 2.72, "F90–Si75": 3.42}}, {"state": "the path's end", "is": "no minimum, but the point to which the atoms were dragged", "energy_eV": 0.23, "lengths_Å": {"Cl97–Si75": 2.02, "Al96–F90": 1.66, "Al96–Cl97": 3.98, "F90–Si75": 4.24}}, {"state": "the surface after the step", "is": "a minimum", "lengths_Å": {"Cl97–Si75": 2.01}, "bonded_neighbours_Å": {"Si75": "O89 1.61, O80 1.62, O73 1.62, Cl97 2.01", "Cl97": "Si75 2.01"}, "bader_charges_e": {"Si75": 3.3, "Cl97": -0.77}, "gap_eV": {"r²SCAN+rVV10": 6.57, "HSE06-D3(BJ)": 7.49}, "band_edges_from_the_vacuum_eV": {"r²SCAN+rVV10": {"highest_filled": -8.93, "lowest_empty": -2.36}, "HSE06-D3(BJ)": {"highest_filled": -9.68, "lowest_empty": -2.19}}, "dipole_e_Å": -0.96}, {"state": "the leaving gas", "is": "a molecule of AlC₂H₆F", "lengths_Å": {"Al96–F90": 1.66}, "bonded_neighbours_Å": {"F90": "Al96 1.66", "Al96": "F90 1.66, C98 1.94, C102 1.94"}, "bader_charges_e": {"F90": -0.89, "Al96": 2.41}, "homo_lumo_gap_eV": {"r²SCAN+rVV10": 6.16, "HSE06-D3(BJ)": 6.69}}]}, "structures": {"about": "Positions in Å of the reacting groups and the atoms that hold them, with the vacuum along +z. The minima and saddles are r²SCAN+rVV10's. The slab is periodic in its plane, so two bonded atoms may be printed a cell apart.", "the path's start": "O73 2.82 8.59 15.17; Si75 1.74 7.44 15.47; O80 0.36 8.06 16.00; O89 1.45 6.46 14.26; F90 2.37 6.50 16.61; Al96 3.55 4.68 16.29; Cl97 1.92 3.39 15.75; C98 4.59 5.30 14.75; H99 5.55 5.73 15.04; H100 4.80 4.45 14.10; H101 4.07 6.02 14.12; C102 4.22 4.55 18.10; H103 3.42 4.44 18.83; H104 4.87 3.68 18.21; H105 4.80 5.43 18.38", "the saddle": "O73 2.67 8.57 14.99; Si75 1.70 7.41 15.63; O80 0.25 8.03 16.02; O89 1.48 6.47 14.31; F90 2.46 7.75 17.19; Al96 2.62 6.41 18.47; Cl97 1.66 5.29 16.74; C98 4.50 5.97 18.61; H99 5.03 6.65 19.28; H100 4.65 4.96 19.01; H101 5.00 6.02 17.64; C102 1.34 6.76 19.88; H103 0.40 7.15 19.48; H104 1.11 5.86 20.45; H105 1.72 7.50 20.60", "the surface after the step": "O73 2.71 8.65 15.09; Si75 1.75 7.44 15.54; O80 0.31 8.03 15.96; O89 1.54 6.40 14.32; Cl97 2.55 6.46 17.10"}, "notes_on_the_results": {"doubts": ["This is one patch of 1.5 nm² of one glass, whose sites differ from each other and from other patches'. It has strained small rings, and hollows about 5 Å deep. Its highest filled level lies at its back."]}, "run_times": ["search for a molecule's low forms with the learned potential OrbMol-v2, 2 runs (10 atoms): 18 to 21 s each on 8 vCPUs (AMD EPYC).", "search for the step's paths with the learned potential PET-MAD and D3(BJ) (105 atoms): 3,461 s on 16 vCPUs (AMD EPYC).", "r²SCAN+rVV10 relaxation, with the learned potential PET-MAD choosing the steps, 8 runs (95 to 105 atoms): 51 to 160 s each on 16 vCPUs (AMD EPYC, Intel Xeon).", "r²SCAN+rVV10 single point, with a search for lower electronic states, 12 runs (95 to 105 atoms): 45 to 106 s each on 16 vCPUs (AMD EPYC, AMD EPYC 9755, Intel Xeon).", "r²SCAN+rVV10 relaxation of a molecule in the DFT code, with the learned potential PET-MAD choosing the steps, 3 runs (10 atoms): 19 to 81 s each on 8 vCPUs (AMD EPYC, Intel Xeon).", "r²SCAN+rVV10 single point of a molecule in the DFT code, with a search for lower electronic states, 5 runs (10 atoms): 26 to 61 s each on 8 vCPUs (AMD EPYC, Intel Xeon).", "r²SCAN+rVV10 search for saddles and their ends in the DFT code, with the learned potential PET-MAD choosing the steps (105 atoms): 1,167 s on 16 vCPUs (AMD EPYC).", "rev-vdW-DF2 single point of a molecule in the DFT code, with a search for lower electronic states, 4 runs (10 atoms): 18 to 49 s each on 8 vCPUs (AMD EPYC, Intel Xeon).", "RPBE single point of a molecule in the DFT code, with a search for lower electronic states, 4 runs (10 atoms): 11 to 22 s each on 8 vCPUs (AMD EPYC, Intel Xeon).", "HSE06-D3(BJ) single point of a molecule in the DFT code, with a search for lower electronic states, 4 runs (10 atoms): 29 to 45 s each on 8 vCPUs (AMD EPYC, Intel Xeon).", "ωB97M-V single point of a molecule in the DFT code, with a search for lower electronic states, 2 runs (10 atoms): 50 to 125 s each on 8 vCPUs (AMD EPYC, Intel Xeon).", "rev-vdW-DF2 single point, with a search for lower electronic states, 3 runs (95 atoms): 32 to 65 s each on 16 vCPUs (AMD EPYC).", "RPBE single point, with a search for lower electronic states, 3 runs (95 atoms): 28 to 64 s each on 16 vCPUs (AMD EPYC, Intel Xeon).", "HSE06-D3(BJ) single point, with a search for lower electronic states, 2 runs (95 atoms): 13 s each on one H200.", "ωB97M-V single point, with a search for lower electronic states, 2 runs (95 atoms): 22 to 24 s each on one H200.", "rev-vdW-DF2 single points on 3 structures in the DFT code, with a search for lower electronic states (105 atoms): 147 s on 16 vCPUs (AMD EPYC).", "RPBE single points on 3 structures in the DFT code, with a search for lower electronic states (105 atoms): 67 s on 16 vCPUs (AMD EPYC).", "HSE06-D3(BJ) single points on 3 structures in the DFT code, with a search for lower electronic states (105 atoms): 504 s on 16 vCPUs (AMD EPYC).", "ωB97M-V single points on 3 structures in the DFT code, with a search for lower electronic states (105 atoms): 1,584 s on 16 vCPUs (AMD EPYC).", "r²SCAN+rVV10 force constants by finite differences in the DFT code, 4 runs (95 to 105 atoms): 213 to 1,613 s each on 16 vCPUs (AMD EPYC, Intel Xeon).", "r²SCAN+rVV10 force constants by finite differences in the DFT code, 2 runs (10 atoms): 241 to 638 s each on 8 vCPUs (AMD EPYC, Intel Xeon).", "search for bound states with the learned potential PET-MAD and D3(BJ) (105 atoms): 257 s on 16 vCPUs (Intel Xeon).", "search for low forms with the learned potential PET-MAD and D3(BJ) (95 atoms): 920 s on 16 vCPUs (Intel Xeon).", "HSE06-D3(BJ) single point, with a search for lower electronic states (95 atoms): 477 s on 16 vCPUs (Intel Xeon).", "ωB97M-V single point, with a search for lower electronic states (95 atoms): 462 s on 16 vCPUs (AMD EPYC).", "r²SCAN+rVV10 relaxation of a molecule in the DFT code, with the learned potential OrbMol-v2 choosing the steps, 2 runs (10 atoms): 19 to 28 s each on 16 vCPUs (AMD EPYC).", "a run of the DFT code that needed more memory, 2 runs (10 atoms): 33 to 49 s each on 8 vCPUs (AMD EPYC).", "ωB97M-V single point of a molecule in the DFT code, with a search for lower electronic states, 2 runs (10 atoms): 17 to 19 s each on one H200.", "single points of a molecule or a capped cluster in HSE06-D3(BJ), ωB97M-V, r²SCAN+rVV10, in a triple-zeta basis, in the DFT code, 6 runs (8 to 18 atoms): 7 to 23 s each on 8 vCPUs (Intel Xeon).", "CCSD(T) of a molecule or a capped cluster in a triple-zeta basis, with MP2 in a quadruple-zeta one, in the DFT code, 4 runs (8 to 10 atoms): 15 to 38 s each on 8 vCPUs (AMD EPYC, AMD EPYC 9755, Intel Xeon).", "CCSD(T) of a molecule or a capped cluster in a triple-zeta basis, with MP2 in a quadruple-zeta one, in the DFT code, 2 runs (18 atoms): 60 to 76 s each on 16 vCPUs (AMD EPYC)."]}